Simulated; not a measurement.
{"formula": "La3Mg7Ir4", "space_group": "C2/m", "property": "electric field gradients and quadrupole couplings", "method": {"name": "r²SCAN", "program": "dft", "known_error": "These runs use's own PAW data, which differ from the ground state's."}, "notes": ["The gradients are for atoms at rest. Vzz is the tensor's principal value of largest size. A coupling is the size of eQVzz/h, for the isotope's tabulated quadrupole moment Q (Stone, IAEA, INDC(NDS)-0833, 2021). A site's number counts its element's sites in the structure's order.", "Spin–orbit coupling is left out, which can move the gradients at and beside Ir. In our tests it moved some heavy elements' by next to nothing, and Bi's in Bi₂Se₃ by over half."], "values": {"sites": {"La1": {"Vzz_1e21_V_per_m2": -1.47, "asymmetry": 0.17, "isotope": "139La", "quadrupole_coupling_size_MHz": 7.34, "highest_NQR_line_MHz": 1.57}, "La2": {"Vzz_1e21_V_per_m2": 8.89, "asymmetry": 0.15, "isotope": "139La", "quadrupole_coupling_size_MHz": 44.3, "highest_NQR_line_MHz": 9.47}, "Mg1": {"Vzz_1e21_V_per_m2": -3.67, "asymmetry": 0.07, "isotope": "25Mg", "quadrupole_coupling_size_MHz": 17.7, "highest_NQR_line_MHz": 5.29}, "Mg2": {"Vzz_1e21_V_per_m2": 1.51, "asymmetry": 0.1, "isotope": "25Mg", "quadrupole_coupling_size_MHz": 7.27, "highest_NQR_line_MHz": 2.18}, "Mg3": {"Vzz_1e21_V_per_m2": -0.77, "asymmetry": 0.02, "isotope": "25Mg", "quadrupole_coupling_size_MHz": 3.69, "highest_NQR_line_MHz": 1.11}, "Mg4": {"Vzz_1e21_V_per_m2": 1.69, "asymmetry": 0.51, "isotope": "25Mg", "quadrupole_coupling_size_MHz": 8.11, "highest_NQR_line_MHz": 2.33}, "Ir1": {"Vzz_1e21_V_per_m2": -15.5, "asymmetry": 0.74, "Vzz_axis": "at 65° to its shortest bond (to Mg)", "isotope": "191Ir", "quadrupole_coupling_size_MHz": 306, "highest_NQR_line_MHz": 166}, "Ir2": {"Vzz_1e21_V_per_m2": -21.5, "asymmetry": 0.35, "Vzz_axis": "at 70° to its shortest bond (to Mg)", "isotope": "191Ir", "quadrupole_coupling_size_MHz": 424, "highest_NQR_line_MHz": 216}}}, "structure": {"cell": {"a": 16.295, "b": 4.238, "c": 10.62, "beta": 124.62}, "sites": [["La", "2a", 0, 0, 0], ["La", "4i", 0.2991, 0, 0.2785], ["Mg", "2c", 0, 0, 0.5], ["Mg", "4i", 0.1704, 0, 0.428], ["Mg", "4i", 0.3201, 0, 0.9926], ["Mg", "4i", 0.4857, 0, 0.7131], ["Ir", "4i", 0.1059, 0, 0.8065], ["Ir", "4i", 0.333, 0, 0.7399]], "relaxed_in": "r²SCAN", "starting_structure": "a calculated one from the Alexandria database"}, "ground_state": {"method": "r²SCAN", "program": "dft", "energy_above_hull_meV_per_atom": 35, "magnetic_order": "none"}, "notes_on_the_results": {"notes": ["By Löwdin's projections in the DFT code, Ir1's d orbitals hold 8.58 electrons, and dxy + dx²−y² − (dxz + dyz)/2 − dz² is −0.01, with z along the axis of Vzz; Ir2's d orbitals hold 8.49 electrons, and dxy + dx²−y² − (dxz + dyz)/2 − dz² is −0.02, with z along the axis of Vzz. These counts move charge from anions to cations, so they compare only between sites with like neighbours, and to about 0.03 electron. A positive imbalance makes Vzz more positive, but uneven p orbitals, which aren't counted, often outweigh it.", "The gradient at Ir1 and Ir2 is less sure than the known error says.", "At La1, La2, Mg1, Mg2, Mg3 and Mg4, a coarser mesh of k-points may change the gradient by up to a quarter, or by 0.04 × 10²¹ V/m² where it is small."]}, "run_times": {"this_property": ["r²SCAN single point with electric field gradients (14 atoms, 648 k-points): 91 s on 16 vCPUs (Intel Xeon).", "r²SCAN single point with electric field gradients on a coarser k-mesh as a check (14 atoms, 324 k-points): 90 s on 4 vCPUs (Intel Xeon).", "r²SCAN single point (14 atoms, 324 k-points): 24 s on 16 vCPUs (AMD EPYC).", "Together these used 37 vCPU-minutes."]}}